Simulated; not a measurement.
{"formula": "Ta4MnFe3", "space_group": "P4/mmm", "property": "electric field gradients and quadrupole couplings", "method": {"name": "r²SCAN", "program": "dft", "known_error": "In our tests on 74 crystals, none a known magnet or with a U, 83 quadrupole couplings lay typically 10% from the measured ones, but small ones can be far off, and in four salts with nearly degenerate d orbitals Fe's Mössbauer splittings were mostly 1.6 to 3 times too large."}, "notes": ["The gradients are for atoms at rest. Vzz is the tensor's principal value of largest size. A coupling is the size of eQVzz/h, for the isotope's tabulated quadrupole moment Q (Stone, IAEA, INDC(NDS)-0833, 2021). A site's number counts its element's sites in the structure's order.", "Spin–orbit coupling is left out, which can move the gradients at and beside Ta. In our tests it moved some heavy elements' by next to nothing, and Bi's in Bi₂Se₃ by over half.", "The gradients are those of the magnetic state, whose order, uneven filling of the orbitals or slight distortion can give a site a gradient or an asymmetry that the structure's symmetry forbids. Where it makes a site's atoms differ, the largest is given. An NQR line leaves out the hyperfine field of that order, which would split it.", "The remaining notes are on the crystal's structure and ground state.", "r²SCAN puts the magnetic metals Cr, Fe and Co too low in energy beside many of their compounds, so one that has been made can seem unstable, most of all where that element is among its competing phases.", "r²SCAN can give a metal moments that are too large, or that the real one lacks, and can choose the wrong order."], "caution": "Some of these results are doubtful; see the notes after them.", "structure": {"cell": {"a": 3.054, "c": 12.262}, "sites": [["Ta", "2g", 0, 0, 0.1238], ["Ta", "2g", 0, 0, 0.3743], ["Mn", "1c", 0.5, 0.5, 0], ["Fe", "1d", 0.5, 0.5, 0.5], ["Fe", "2h", 0.5, 0.5, 0.2479]], "relaxed_in": "r²SCAN", "starting_structure": "a calculated one from the Alexandria database"}, "values": {"sites": {"Ta1": {"Vzz_1e21_V_per_m2": 1.49, "asymmetry": 0.0, "isotope": "181Ta", "quadrupole_coupling_size_MHz": 114, "highest_NQR_line_MHz": 24.4}, "Ta2": {"Vzz_1e21_V_per_m2": -0.11, "asymmetry": 0.0, "isotope": "181Ta", "quadrupole_coupling_size_MHz": 8.46, "highest_NQR_line_MHz": 1.81}, "Mn": {"Vzz_1e21_V_per_m2": -0.19, "asymmetry": 0.0, "Vzz_axis": "along c", "isotope": "55Mn", "quadrupole_coupling_size_MHz": 1.55, "highest_NQR_line_MHz": 0.466}, "Fe1": {"Vzz_1e21_V_per_m2": -0.01}, "Fe2": {"Vzz_1e21_V_per_m2": -0.25, "asymmetry": 0.0}}}, "ground_state": {"method": "r²SCAN", "program": "dft", "energy_above_hull_meV_per_atom": 35, "magnetic_order": "ferromagnetic"}, "notes_on_the_results": {"notes": ["At Mn, a coarser mesh of k-points changes the gradient by 13%.", "By Löwdin's projections, Mn's d orbitals hold 5.98 electrons, and dxy + dx²−y² − (dxz + dyz)/2 − dz² is −0.02, with z along the axis of Vzz. These counts move charge from anions to cations, so they compare only between sites with like neighbours, and to about 0.03 electron. A positive imbalance makes Vzz more positive, but uneven p orbitals, which aren't counted, often outweigh it.", "At Ta1, Ta2, Fe1 and Fe2, a coarser mesh of k-points may change the gradient by up to a quarter, or by 0.04 × 10²¹ V/m² where it is small.", "At Fe1 the asymmetry comes out as 0.00. Only Vzz is given as a value, and it shows only that the gradient is near zero, since in a metal so small a one may be mostly the k-mesh's noise."]}, "run_times": {"this_property": ["r²SCAN single point with electric field gradients, 2 runs (8 atoms, spin-polarised): 28 s (1,734 k-points) and 42 s (3,528 k-points) on 16 vCPUs.", "r²SCAN single point (8 atoms, 768 k-points, spin-polarised): 2.4 min on 4 vCPUs (Intel Xeon).", "Together these used 28 vCPU-minutes."]}}